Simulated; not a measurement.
{"material": "P6₃/mmc Zr(0001) on F-43m NiMnSb(111)", "family": "joints between two conductors", "design": {"substrate": "NiMnSb", "film": "Zr", "fit": 1}, "method": "One abrupt interface between two stoichiometric slabs in vacuum, at 0 K, with the film strained to the substrate. Indices are on the axes of each space group's standard setting. Each crystal was relaxed beforehand in r²SCAN+rVV10 in VASP. The learned potential PET-MAD ranked its faces and endings, and with D3 chose the arrangement, and but for magnetic metals and some other magnets set the film's thinning and inner displacements and each slab's far face, which DFT holds as they are. r²SCAN+rVV10 in our DFT code (PAW, 480 eV, dipole correction) relaxed up to 6 Å on each side of the interface, and the same atoms of each slab alone, for up to three pairs of endings. The values are those of the pair with the highest work of separation less the cost of its two cuts, which is the potential's less what the bare slabs gain in DFT.", "check_against_measurements": {"summary": "The works were compared with published values for 30 pairs. The 6 pairs of solid elements, whose values rest on estimated surface energies, were 0.27 J/m² off (root mean square), but the 24 of a metal on a carbide, nitride or boride, mostly measured as liquid drops and then raised by 28% (the median by which the solid metals' calculated surface energies exceed their liquids' measured surface tensions), were 1.3 J/m² too high on average, and their differences hardly beat predicting none (1.15 against 1.26 J/m²). The work functions of 41 faces, nearly all of elements, were 0.31 eV off, and 0.11 eV too low on average. Works between other compounds, and the distance, are unchecked. About a fifth of the library was added after this comparison: most of its magnets, ordered alloys and semimetals, every crystal of over 24 atoms, and those with Pr, Nd or a noble gas.", "properties": {"work of separation": {"bar": "missed, with an error in a change of 1.18 J/m², against a bar of 0.45 and 1.44 for predicting no change", "least_change_taken_as_resolved": "1.45 J/m²"}, "contact potential": {"bar": "missed, with an error in a change of 0.41 eV, against a bar of 0.30 and 0.82 for predicting no change", "least_change_taken_as_resolved": "0.45 eV"}}}, "warnings": ["r²SCAN often makes a magnetic metal's moments too large, as it may NiMnSb's.", "Nothing tests how far the two crystals would react in time, or whether this interface could be grown. Other faces, endings or oxygen contents can give very different values."], "substrate": {"formula": "NiMnSb", "space_group": "F-43m", "lattice_lengths_A": [5.867, 5.867, 5.867], "face": "(111)", "cells_in_the_ending": 1, "outer_planes_before_relaxing": "Mn, Ni at 0.8 Å, Sb at 1.7 Å", "on_the_relaxed_bare_face": "each element's outermost atom lies at a depth of 0.0 Å for Mn, 0.8 Å for Ni and 1.6 Å for Sb", "bare_work_function_eV": 3.83}, "film": {"formula": "Zr", "space_group": "P6_3/mmc", "lattice_lengths_A": [3.236, 3.236, 5.14], "face": "(0001)", "cells_in_the_ending": 1, "outer_planes_before_relaxing": "Zr, Zr at 2.6 Å", "note": "The lattice lengths are the unstrained crystal's, and the bare levels the strained film's.", "bare_work_function_eV": 4.43}, "fit": "7 cells of Zr(0001) on 4 of NiMnSb(111), with [41-50] along [01-1], in 59.6 Å² and 83 atoms; the film is strained by −3.1% and −3.1% in the plane and +2.2% along its normal", "values": {"work_of_separation_J_per_m2": 3.33, "shortest_distance_across_A": 2.54, "contact_potential_eV": 0.61}, "standard_errors": {}, "definitions": {"work_of_separation_J_per_m2": "The energy to part the interface into two relaxed slabs, with the film still strained.", "shortest_distance_across_A": "The shortest distance between an atom of the substrate and one of the film.", "contact_potential_eV": "The film's work function less the substrate's, on the bare faces that join."}, "search": ["the learned potential PET-MAD, with D3's dispersion, relaxed 32 placings, and has a work of separation of 3.72 J/m² for this one", "NiMnSb ends, before relaxing and in one cell of its face, in Mn, Ni at 0.8 Å, Sb at 1.7 Å", "Zr ends, before relaxing and in one cell of its face, in Zr, Zr at 2.6 Å", "the potential has no spin, and was given Ti in place of Mn", "in the search, magnetic NiMnSb kept its bulk's structure throughout"], "other_endings": [], "bonding": "shortest distance across 2.54 Å (Zr–Mn, the film's atom first); contacts within 1.17 times their covalent radii and 0.7 Å of both atoms' shortest: Zr–Mn 16.8 per nm² at 2.54–3.22 Å, Zr–Ni 13.4 per nm² at 2.78–3.39 Å, Zr–Sb 1.7 per nm² at 3.40 Å", "magnetism": ["bulk NiMnSb is ferromagnetic, with 3.9 µB on Mn and 4.0 µB for each formula unit, which came lowest from 9 collinear starts in VASP's r²SCAN before it was relaxed, by 77 meV for each magnetic atom; longer and non-collinear orders weren't tried, and the real crystal's may differ", "in our DFT code's spheres, which differ from VASP's, its magnetic atoms nearest the interface have 3.5 to 3.6 µB on Mn, against 4.0 µB on Mn at the bare face; inside the slab they have 3.9 µB on Mn", "with spins started as in the bulk, the joined cell has 57.8 µB, and its parts 66.4"], "moments_of_the_structures_atoms_bohr_magnetons": [-0.09, 0.15, 3.82, -0.06, 0.23, 3.88, -0.05, 0.23, 3.94, -0.04, 0.5, 3.5, -0.09, 0.15, 3.82, -0.06, 0.24, 3.88, -0.05, 0.23, 3.92, -0.04, 0.42, 3.62, -0.09, 0.15, 3.82, -0.06, 0.24, 3.88, -0.05, 0.23, 3.92, -0.04, 0.42, 3.49, -0.08, 0.15, 3.82, -0.06, 0.24, 3.88, -0.05, 0.25, 3.92, -0.04, 0.42, 3.49, -0.39, 0.05, 0.03, -0.01, -0.13, -0.4, 0.04, 0.02, -0.03, -0.13, -0.39, 0.05, 0.02, -0.03, -0.09, -0.39, 0.05, 0.01, -0.02, -0.22, -0.39, 0.04, 0.02, -0.12, -0.07, -0.39, 0.04, 0.02, -0.03, -0.08, -0.39, 0.04, 0.03, -0.04, -0.12], "structure": {"cell_A": [[8.297, 0.0, 0.0], [-4.148, 7.185, 0.0], [0.0, 0.0, 38.4]], "symbols": "Sb Ni Mn Sb Ni Mn Sb Ni Mn Sb Ni Mn Sb Ni Mn Sb Ni Mn Sb Ni Mn Sb Ni Mn Sb Ni Mn Sb Ni Mn Sb Ni Mn Sb Ni Mn Sb Ni Mn Sb Ni Mn Sb Ni Mn Sb Ni Mn Zr Zr Zr Zr Zr Zr Zr Zr Zr Zr Zr Zr Zr Zr Zr Zr Zr Zr Zr Zr Zr Zr Zr Zr Zr Zr Zr Zr Zr Zr Zr Zr Zr Zr Zr", "substrate_atoms": 48, "positions_from_the_learned_potential_A": [[0.0, 2.4, 6.94], [2.07, 1.2, 7.79], [6.22, 3.59, 8.63], [2.07, 1.2, 10.33], [6.22, 3.59, 11.17], [-0.0, 2.4, 12.02], [-0.0, 0.0, 13.71], [0.0, 2.4, 14.56], [2.07, 1.2, 15.41], [-0.0, 2.4, 17.1], [2.07, 1.2, 17.95], [0.0, 0.0, 18.79], [-2.07, 5.99, 6.94], [0.0, 4.79, 7.79], [4.15, 7.18, 8.63], [-0.0, 4.79, 10.33], [4.15, 7.18, 11.17], [-2.07, 5.99, 12.02], [-2.07, 3.59, 13.71], [-2.07, 5.99, 14.56], [-0.0, 4.79, 15.41], [-2.07, 5.99, 17.1], [-0.0, 4.79, 17.95], [-2.07, 3.59, 18.79], [4.15, 2.4, 6.94], [6.22, 1.2, 7.79], [2.07, 3.59, 8.63], [6.22, 1.2, 10.33], [2.07, 3.59, 11.17], [4.15, 2.4, 12.02], [4.15, 0.0, 13.71], [4.15, 2.4, 14.56], [6.22, 1.2, 15.41], [4.15, 2.4, 17.1], [6.22, 1.2, 17.95], [4.15, 0.0, 18.79], [2.07, 5.99, 6.94], [4.15, 4.79, 7.79], [-0.0, 7.18, 8.63], [4.15, 4.79, 10.33], [-0.0, 7.18, 11.17], [2.07, 5.99, 12.02], [2.07, 3.59, 13.71], [2.07, 5.99, 14.56], [4.15, 4.79, 15.41], [2.07, 5.99, 17.1], [4.15, 4.79, 17.95], [2.07, 3.59, 18.79], [3.93, 5.61, 31.46], [-2.6, 5.28, 28.99], [3.92, 5.62, 26.35], [-2.63, 5.35, 23.79], [3.78, 5.29, 20.91], [0.97, 4.58, 31.46], [2.73, 4.25, 28.99], [0.96, 4.6, 26.35], [2.73, 4.22, 23.64], [0.67, 4.84, 20.91], [3.34, 2.53, 31.46], [5.1, 2.2, 28.99], [3.33, 2.54, 26.35], [5.07, 2.15, 23.8], [3.49, 2.26, 20.95], [-2.0, 3.56, 31.46], [-0.23, 3.22, 28.99], [-2.01, 3.57, 26.35], [-0.16, 3.22, 23.81], [-2.04, 3.56, 21.57], [0.37, 1.5, 31.46], [2.14, 1.17, 28.99], [0.36, 1.52, 26.35], [2.15, 1.17, 23.71], [0.49, 1.81, 21.01], [-1.4, 6.64, 31.46], [0.36, 6.3, 28.99], [-1.41, 6.65, 26.35], [0.34, 6.32, 23.63], [-1.81, 6.61, 20.94], [5.71, 0.48, 31.46], [7.48, 0.14, 28.99], [5.7, 0.49, 26.35], [7.5, 0.16, 23.63], [5.98, 0.57, 20.92]], "relaxed_positions_A": [[0.0, 2.4, 6.94], [2.07, 1.2, 7.79], [6.22, 3.59, 8.63], [2.07, 1.2, 10.33], [6.22, 3.59, 11.17], [0.0, 2.4, 12.02], [0.0, 0.0, 13.71], [0.0, 2.39, 14.59], [2.07, 1.2, 15.48], [-0.03, 2.42, 17.16], [2.08, 1.19, 18.15], [0.01, -0.05, 18.53], [-2.07, 5.99, 6.94], [0.0, 4.79, 7.79], [4.15, 7.18, 8.63], [0.0, 4.79, 10.33], [4.15, 7.18, 11.17], [-2.07, 5.99, 12.02], [-2.07, 3.59, 13.71], [-2.07, 5.98, 14.59], [0.01, 4.79, 15.44], [-2.07, 5.94, 17.15], [-0.03, 4.8, 18.15], [-2.07, 3.6, 18.99], [4.15, 2.4, 6.94], [6.22, 1.2, 7.79], [2.07, 3.59, 8.63], [6.22, 1.2, 10.33], [2.07, 3.59, 11.17], [4.15, 2.4, 12.02], [4.15, 0.0, 13.71], [4.15, 2.39, 14.59], [6.22, 1.19, 15.44], [4.19, 2.41, 17.15], [6.25, 1.22, 18.16], [4.19, 0.02, 18.53], [2.07, 5.99, 6.94], [4.15, 4.79, 7.79], [0.0, 7.18, 8.63], [4.15, 4.79, 10.33], [0.0, 7.18, 11.17], [2.07, 5.99, 12.02], [2.07, 3.59, 13.71], [2.08, 5.99, 14.58], [4.15, 4.79, 15.44], [2.08, 5.98, 17.14], [4.17, 4.75, 18.14], [2.04, 3.61, 18.54], [3.87, 5.64, 31.26], [-2.66, 5.3, 28.79], [3.86, 5.65, 26.14], [-2.66, 5.44, 23.57], [3.87, 5.52, 20.81], [0.91, 4.61, 31.26], [2.68, 4.28, 28.79], [0.9, 4.62, 26.14], [2.77, 4.24, 23.35], [0.84, 4.64, 20.84], [3.28, 2.56, 31.26], [5.05, 2.22, 28.79], [3.27, 2.57, 26.14], [4.99, 2.11, 23.59], [3.51, 2.39, 20.49], [-2.05, 3.58, 31.26], [-0.28, 3.25, 28.79], [-2.06, 3.6, 26.14], [-0.12, 3.2, 23.6], [-2.06, 3.55, 21.53], [0.32, 1.53, 31.26], [2.09, 1.2, 28.79], [0.31, 1.54, 26.14], [2.13, 1.2, 23.24], [0.35, 1.74, 20.56], [-1.46, 6.66, 31.26], [0.31, 6.33, 28.79], [-1.47, 6.67, 26.14], [0.29, 6.29, 23.34], [-1.68, 6.53, 20.52], [5.65, 0.5, 31.26], [7.42, 0.17, 28.79], [5.64, 0.52, 26.14], [7.45, 0.22, 23.33], [5.76, 0.52, 20.8]], "largest_force_eV_per_A": 0.058}, "run_times": ["structure search with the learned potential PET-MAD and D3 (83 atoms): 83 s on 16 vCPUs (AMD EPYC).", "r²SCAN+rVV10 relaxation of a slab in our DFT code, 3 runs (35 to 83 atoms): 39 to 2,741 s each on 16 vCPUs (AMD EPYC, Intel Xeon).", "r²SCAN+rVV10 single point of a slab in our DFT code (83 atoms): 1,020 s on 60 vCPUs (AMD EPYC).", "r²SCAN+rVV10 single point of a slab in our DFT code, 2 runs (35 to 48 atoms): 91 to 642 s each on 16 vCPUs (AMD EPYC, Intel Xeon)."]}